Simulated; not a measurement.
{"formula": "Sc3CoB7", "space_group": "Cmcm", "property": "electric field gradients and quadrupole couplings", "method": {"name": "r²SCAN", "program": "dft", "known_error": "In our tests on 74 crystals, 83 quadrupole couplings of various elements lay typically 10% from the measured ones, and within 25% four times in five, though small ones can be far off."}, "notes": ["The gradients are for atoms at rest. Vzz is the tensor's principal value of largest size. A coupling is the size of eQVzz/h, for the isotope's tabulated quadrupole moment Q (Stone, IAEA, INDC(NDS)-0833, 2021). A site's number counts its element's sites in the structure's order.", "The remaining notes are on the crystal's structure and ground state.", "r²SCAN puts the magnetic metals Cr, Fe and Co too low in energy beside many of their compounds, so one that has been made can seem unstable, most of all where that element is among its competing phases."], "caution": "Some of these results are doubtful; see the notes after them.", "structure": {"cell": {"a": 3.216, "b": 14.831, "c": 8.941}, "sites": [["Sc", "4c", 0, 0.2472, 0.25], ["Sc", "8f", 0, 0.1067, 0.5571], ["Co", "4c", 0, 0.0511, 0.25], ["B", "4c", 0, 0.4484, 0.25], ["B", "8f", 0, 0.2719, 0.5332], ["B", "8f", 0, 0.3686, 0.652], ["B", "8f", 0, 0.482, 0.596]], "relaxed_in": "r²SCAN", "starting_structure": "a calculated one from the Alexandria database"}, "values": {"sites": {"Sc1": {"Vzz_1e21_V_per_m2": 2.33, "asymmetry": 0.19, "isotope": "45Sc", "quadrupole_coupling_size_MHz": 12.4, "highest_NQR_line_MHz": 2.64}, "Sc2": {"Vzz_1e21_V_per_m2": 1.08, "asymmetry": 0.15, "isotope": "45Sc", "quadrupole_coupling_size_MHz": 5.74, "highest_NQR_line_MHz": 1.23}, "Co": {"Vzz_1e21_V_per_m2": 1.7, "asymmetry": 0.62, "isotope": "59Co", "quadrupole_coupling_size_MHz": 17.3, "highest_NQR_line_MHz": 3.55}, "B1": {"Vzz_1e21_V_per_m2": -1.09, "asymmetry": 0.95, "Vzz_axis": "along c", "isotope": "11B", "quadrupole_coupling_size_MHz": 1.07, "highest_NQR_line_MHz": 0.609}, "B2": {"Vzz_1e21_V_per_m2": -0.19, "asymmetry": 0.76, "Vzz_axis": "towards a neighbouring B", "isotope": "11B", "quadrupole_coupling_size_MHz": 0.189, "highest_NQR_line_MHz": 0.103}, "B3": {"Vzz_1e21_V_per_m2": 0.87, "asymmetry": 0.17, "Vzz_axis": "along a", "isotope": "11B", "quadrupole_coupling_size_MHz": 0.857, "highest_NQR_line_MHz": 0.43}, "B4": {"Vzz_1e21_V_per_m2": 0.74, "asymmetry": 0.71, "Vzz_axis": "along a", "isotope": "11B", "quadrupole_coupling_size_MHz": 0.731, "highest_NQR_line_MHz": 0.395}}}, "ground_state": {"method": "r²SCAN", "program": "dft", "energy_above_hull_meV_per_atom": 27, "magnetic_order": "none"}, "notes_on_the_results": {"notes": ["By Löwdin's projections, B1's p orbital along the axis of Vzz holds 0.92 electrons, and the two across it 0.90 each on average; B3's p orbital along the axis of Vzz holds 0.86 electrons, and the two across it 0.89 each on average; B4's p orbital along the axis of Vzz holds 0.89 electrons, and the two across it 0.89 each on average. These counts move charge from anions to cations, so they compare only between sites with like neighbours, and to about 0.03 electron. In our tests an imbalance of under 0.2 electron followed the gradient poorly.", "At Sc1, Sc2 and Co, a coarser mesh of k-points may change the gradient by up to a quarter, or by 0.04 × 10²¹ V/m² where it is small.", "Where the asymmetry is near 1, Vzz's sign and axis say little."]}, "run_times": {"this_property": ["r²SCAN single point with electric field gradients, 2 runs (22 atoms): 12 s (450 k-points) and 18 s (900 k-points) on 16 vCPUs (AMD EPYC).", "r²SCAN single point (22 atoms, 450 k-points): 18 s on 16 vCPUs (AMD EPYC).", "Together these used 13 vCPU-minutes."]}}